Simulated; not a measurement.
{"formula": "C22H24O8", "space_group": "P-1", "property": "electric field gradients and quadrupole couplings", "method": {"name": "r²SCAN+rVV10", "program": "dft", "known_error": "In our tests on 74 crystals, 83 quadrupole couplings of various elements lay typically 10% from the measured ones, and within 25% four times in five, though small ones can be far off."}, "notes": ["The gradients are for atoms at rest. Vzz is the tensor's principal value of largest size. A coupling is the size of eQVzz/h, for the isotope's tabulated quadrupole moment Q (Stone, IAEA, INDC(NDS)-0833, 2021). A site's number counts its element's sites in the structure's order.", "Our tests had no ²H. Where water or a CH₃, NH₃ or NH₄ group turns, a measured coupling is an average, and can be far smaller.", "The remaining notes are on the crystal's structure and ground state.", "In a crystal of molecules, the gap in r²SCAN+rVV10 was typically 35 to 45% narrower than by G₀W₀ in our tests."], "caution": "Some of these results are doubtful; see the notes after them.", "values": {"sites": {"C1": {"Vzz_1e21_V_per_m2": -2.96, "asymmetry": 0.4}, "C2": {"Vzz_1e21_V_per_m2": 1.97, "asymmetry": 0.57}, "C3": {"Vzz_1e21_V_per_m2": 4.07, "asymmetry": 0.82}, "C4": {"Vzz_1e21_V_per_m2": -1.4, "asymmetry": 0.93}, "C5": {"Vzz_1e21_V_per_m2": 0.73, "asymmetry": 0.94}, "C6": {"Vzz_1e21_V_per_m2": 1.65, "asymmetry": 0.22}, "C7": {"Vzz_1e21_V_per_m2": 4.55, "asymmetry": 0.04}, "C8": {"Vzz_1e21_V_per_m2": -2.96, "asymmetry": 0.37}, "C9": {"Vzz_1e21_V_per_m2": 1.9, "asymmetry": 0.25}, "C10": {"Vzz_1e21_V_per_m2": 2.14, "asymmetry": 0.34}, "C11": {"Vzz_1e21_V_per_m2": 4.49, "asymmetry": 0.11}, "H1": {"Vzz_1e21_V_per_m2": 2.8, "asymmetry": 0.11, "isotope": "2H", "quadrupole_coupling_size_MHz": 0.193, "highest_NQR_line_MHz": 0.15}, "H2": {"Vzz_1e21_V_per_m2": 2.65, "asymmetry": 0.08, "isotope": "2H", "quadrupole_coupling_size_MHz": 0.183, "highest_NQR_line_MHz": 0.141}, "H3": {"Vzz_1e21_V_per_m2": 2.31, "asymmetry": 0.16, "isotope": "2H", "quadrupole_coupling_size_MHz": 0.16, "highest_NQR_line_MHz": 0.126}, "H4": {"Vzz_1e21_V_per_m2": 2.66, "asymmetry": 0.04, "isotope": "2H", "quadrupole_coupling_size_MHz": 0.184, "highest_NQR_line_MHz": 0.14}, "H5": {"Vzz_1e21_V_per_m2": 2.7, "asymmetry": 0.03, "isotope": "2H", "quadrupole_coupling_size_MHz": 0.187, "highest_NQR_line_MHz": 0.142}, "H6": {"Vzz_1e21_V_per_m2": 2.86, "asymmetry": 0.11, "isotope": "2H", "quadrupole_coupling_size_MHz": 0.197, "highest_NQR_line_MHz": 0.153}, "H7": {"Vzz_1e21_V_per_m2": 2.62, "asymmetry": 0.09, "isotope": "2H", "quadrupole_coupling_size_MHz": 0.181, "highest_NQR_line_MHz": 0.14}, "H8": {"Vzz_1e21_V_per_m2": 2.78, "asymmetry": 0.07, "isotope": "2H", "quadrupole_coupling_size_MHz": 0.192, "highest_NQR_line_MHz": 0.148}, "H9": {"Vzz_1e21_V_per_m2": 3.05, "asymmetry": 0.09, "isotope": "2H", "quadrupole_coupling_size_MHz": 0.211, "highest_NQR_line_MHz": 0.163}, "H10": {"Vzz_1e21_V_per_m2": 2.66, "asymmetry": 0.07, "isotope": "2H", "quadrupole_coupling_size_MHz": 0.184, "highest_NQR_line_MHz": 0.141}, "H11": {"Vzz_1e21_V_per_m2": 2.92, "asymmetry": 0.08, "isotope": "2H", "quadrupole_coupling_size_MHz": 0.202, "highest_NQR_line_MHz": 0.155}, "H12": {"Vzz_1e21_V_per_m2": 2.7, "asymmetry": 0.07, "isotope": "2H", "quadrupole_coupling_size_MHz": 0.187, "highest_NQR_line_MHz": 0.144}, "O1": {"Vzz_1e21_V_per_m2": 17.5, "asymmetry": 0.68, "Vzz_axis": "at 31° to its shortest bond (to C)", "isotope": "17O", "quadrupole_coupling_size_MHz": 10.8, "highest_NQR_line_MHz": 3.03}, "O2": {"Vzz_1e21_V_per_m2": -13.7, "asymmetry": 0.29, "Vzz_axis": "at 87° to its shortest bond (to C)", "isotope": "17O", "quadrupole_coupling_size_MHz": 8.47, "highest_NQR_line_MHz": 2.5}, "O3": {"Vzz_1e21_V_per_m2": 12.1, "asymmetry": 0.25, "Vzz_axis": "at 47° to the line to its nearest atom, an H", "isotope": "17O", "quadrupole_coupling_size_MHz": 7.5, "highest_NQR_line_MHz": 2.22}, "O4": {"Vzz_1e21_V_per_m2": 17.6, "asymmetry": 0.66, "Vzz_axis": "at 31° to its shortest bond (to C)", "isotope": "17O", "quadrupole_coupling_size_MHz": 10.9, "highest_NQR_line_MHz": 3.04}}}, "structure": {"cell": {"a": 5.316, "b": 8.121, "c": 11.255, "alpha": 82.77, "beta": 82.62, "gamma": 74.88}, "sites": [["C", "2i", 0.0093, 0.2164, 0.409], ["C", "2i", 0.0634, 0.0533, 0.1975], ["C", "2i", 0.0825, 0.2693, 0.9679], ["C", "2i", 0.1039, 0.97, 0.0834], ["C", "2i", 0.127, 0.0823, 0.9584], ["C", "2i", 0.1561, 0.8117, 0.7767], ["C", "2i", 0.1763, 0.2634, 0.5829], ["C", "2i", 0.1839, 0.7298, 0.6729], ["C", "2i", 0.2223, 0.0806, 0.3843], ["C", "2i", 0.2493, 0.0004, 0.2794], ["C", "2i", 0.4398, 0.4802, 0.2695], ["H", "2i", 0.1166, 0.3534, 0.6512], ["H", "2i", 0.2002, 0.132, 0.6252], ["H", "2i", 0.2178, 0.4346, 0.026], ["H", "2i", 0.2733, 0.8603, 0.0864], ["H", "2i", 0.3168, 0.0353, 0.9078], ["H", "2i", 0.3063, 0.7703, 0.8383], ["H", "2i", 0.3595, 0.2814, 0.5331], ["H", "2i", 0.3125, 0.5935, 0.3067], ["H", "2i", 0.3702, 0.0371, 0.4462], ["H", "2i", 0.3233, 0.3939, 0.253], ["H", "2i", 0.418, 0.8943, 0.2621], ["H", "2i", 0.4537, 0.4829, 0.8152], ["O", "2i", 0.0293, 0.6942, 0.494], ["O", "2i", 0.1206, 0.6255, 0.0577], ["O", "2i", 0.2762, 0.3099, 0.0095], ["O", "2i", 0.3849, 0.5968, 0.6422]], "relaxed_in": "r²SCAN+rVV10", "starting_structure": "a measured one from the Crystallography Open Database"}, "ground_state": {"method": "r²SCAN+rVV10", "program": "dft", "energy_above_hull_meV_per_atom": 220, "magnetic_order": "none"}, "notes_on_the_results": {"notes": ["By Löwdin's projections, O1's p orbital along the axis of Vzz holds 1.25 electrons, and the two across it 1.72 each on average; O2's p orbital along the axis of Vzz holds 1.81 electrons, and the two across it 1.49 each on average; O4's p orbital along the axis of Vzz holds 1.25 electrons, and the two across it 1.72 each on average. These counts move charge from anions to cations, so they compare only between sites with like neighbours, and to about 0.03 electron. In our tests such counts followed large changes of a gradient, but not always those of about 10%.", "Where the asymmetry is near 1, Vzz's sign and axis say little.", "The remaining notes are on the crystal's structure and ground state.", "Its volume ends 6% smaller than in the measured structure from which it began. The calculation leaves out thermal and zero-point expansion."]}, "run_times": {"this_property": ["r²SCAN+rVV10 single point with electric field gradients (54 atoms, 100 k-points): 27 s on 16 vCPUs (Intel Xeon).", "r²SCAN+rVV10 single point (54 atoms, 100 k-points): 45 s on 16 vCPUs (Intel Xeon).", "Together these used 19 vCPU-minutes."]}}